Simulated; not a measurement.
{"formula": "RbNaOsF6", "space_group": "P312", "property": "Bader charges", "method": {"name": "r²SCAN, with Bader's analysis of the density", "program": "our DFT code", "known_error": "In our tests on over 100 crystals, our DFT code's and VASP's mean charges of an element differed by 0.01 e in the median, and by about 0.3 e at most, in perchlorates, where our DFT code's match a calculation with all the electrons."}, "notes": ["A Bader charge is not an oxidation state: in a salt it's usually smaller, and in an alloy it also counts how the atoms share the space.", "Our own script averages the atoms' charges, and gives any maximum of the density on a bond between two like atoms of a non-metal or metalloid to those atoms.", "The values leave out spin–orbit coupling.", "The remaining notes are on the crystal's structure and ground state.", "The magnetic orders were compared without spin–orbit coupling, which is strong on Os, and can change which is lowest.", "r²SCAN can choose the wrong magnetic order, or give one to a crystal that really has none."], "caution": "The crystal's structure or ground state is in some doubt; see the notes after the results.", "structure": {"cell": {"a": 5.748, "c": 5.827}, "sites": [["Rb", "1a", 0, 0, 0], ["Na", "1d", "1/3", "2/3", 0.5], ["Os", "1f", "2/3", "1/3", 0.5], ["F", "6l", 0.3893, 0.0439, 0.6849]], "relaxed_in": "r²SCAN", "starting_structure": "a calculated one from the Alexandria database"}, "values": {"mean_charges_e": {"Rb": 0.94, "Na": 0.91, "Os": 2.34, "F": -0.7}, "mean_basin_volumes_Å3": {"Rb": 27.3, "Na": 8.3, "Os": 12.3, "F": 16.9}}, "ground_state": {"method": "r²SCAN", "program": "our DFT code", "energy_above_hull_meV_per_atom": 50, "magnetic_order": "ferromagnetic", "kind_of_order_is_decided_in_this_method": false}, "notes_on_the_results": {"notes": ["The basins leave out 10% of the cell, where the density is under 0.001 electrons per bohr³.", "The remaining notes are on the crystal's structure and ground state.", "The magnetic order is undecided, since the lowest states are too close to rank with confidence.", "A distortion to a lower symmetry strains the crystal by up to 1.4% and shifts atoms by up to 0.06 Å, which is averaged out in the structure that is given.", "Without a U, the gap in r²SCAN of a compound with moments on an open d shell can be several times too narrow.", "By the formula's charges, its Os has four 5d electrons, and in an octahedron spin–orbit coupling usually leaves such an ion with no moment (J = 0). So the real crystal may well have no moments on Os, and no order of them. In our tests K₂OsBr₆ and Ba₂YIrO₆ kept their moments even with the coupling, though both are really non-magnetic (Warzanowski et al., doi:10.1103/PhysRevB.108.125120, 2023; and Hammerath et al., arXiv:1707.06027, 2017)."]}, "run_times": {"this_property": ["Our DFT code, r²SCAN single point with Bader charges (9 atoms, 240 k-points, spin-polarised): 49 s on 16 vCPUs (Intel Xeon)."]}}